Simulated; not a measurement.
{"fragment": "Ru(EtCp)2", "formula": "RuC14H18", "covered_by": "(EtCp)*, 2 in the cell, or 1.2 a nm²", "abbreviations": {"EtCp": "ethylcyclopentadienyl, C7H9"}, "face": "RuAl(100)", "about": "Part of a network of reactions for the thermal atomic layer deposition of RuAl on itself. The slab was cut from the crystal at rev-vdW-DF2's lattice (a = 2.993 Å), and is 8.8 Å thick, with its lowest 57% of atoms held and Al outermost. In rev-vdW-DF2 it had the lowest surface energy of 8 endings of 5 low-index faces that aren't polar, each in its smallest cell, at chemical potentials midway between those of the film's equilibria with its two neighbouring solids. In rev-vdW-DF2's tests of this slab with Cl, CO and an adatom, a finer k-mesh than the energies' moved an energy of adsorption by up to 0.02 eV (0.9%), a wider cell (where the site was the same) by 0.02 eV (0.9%), and more held layers by 0.02 eV (1.2%), where the percentages are of those energies' mean size.", "method": "Plane-wave PAW DFT in our DFT code. rev-vdW-DF2 made the structures and vibrations, from starts that learned potentials proposed, and r²SCAN+rVV10, optB88-vdW and RPBE are single points on those structures. optB88-vdW is close kin to rev-vdW-DF2, so their agreement shows little. RPBE has no dispersion, so it binds large fragments too weakly, to the slab and to each other. A star marks what is adsorbed. Energies are electronic, with no zero-point energy unless they say so. PET-MAD ran with D3 dispersion. The slab is Al72Ru54, with its lowest 72 atoms held, in a cell of 1.61 nm² by 32.5 Å, with a dipole correction. Its k-mesh is 2×2 shifted for structures and 3×3 for energies, which are extrapolated from a Gaussian smearing of 0.2 eV. Each energy had a search for lower electronic states. rev-vdW-DF2's also tested for a magnet, and the other methods have spin only where it found one. In a bond or a structure the slab's atoms are marked (s) and the layer's (l), and z is from the slab's highest atom under the layer alone. Atoms count as bonded within 1.22 times the sum of their covalent radii plus 0.1 Å, and hollows of different stacking aren't told apart. Wavenumbers are with the slab held still, so by the reduced mass the stretch of a bond to one of its atoms is too low, by up to about half where that atom is much the lighter. The layer is held still too, so the stretch of a heavy atom's bond to one of its light atoms can be several times too low. The layer's copies are spectators, and whatever the equation names is added to them. Every structure has that same count, which stay whole on the slab but are arranged anew, and its energy is taken against the layer alone, as its own search arranged it, which needn't be the lowest way. What is added can squeeze the spectators into the rest of a small cell, which can cost more than on a wide face at this coverage. Only a metal atom that is added, bare or in a complex, may bond to spectators, and not if one of its ligands is their like. Any other bond to one counts as another species, and so as another step. Whether such a layer would form, or last at a process's temperature, isn't tested here.", "the_layer_alone_in_rev-vdW-DF2": {"copies_by_their_bonds": {"C to 1 Al (×2)": 2}}, "known_errors": ["Against 9 binding energies of H, O and small molecules on Ru, Rh and Ir, derived from measurements, the mean absolute error was 0.33 eV (29% of the mean size) in rev-vdW-DF2, 0.49 (43%) in r²SCAN+rVV10, 0.33 (29%) in optB88-vdW and 0.29 (25%) in RPBE. In rev-vdW-DF2, all of them were too strong. RPBE's error is mostly that of NH₃ and two alkanes, which it binds too weakly or not at all. In rev-vdW-DF2, 7 differences between them of over 0.2 eV (0.61 on average) were 25% off, and 100% had the right sign. So rev-vdW-DF2 missed our pass mark (0.2 eV and 25%, with differences under 50% off and 85% right in sign). Trends between faces are barely tested. No measured case had a halogen, a precursor or a large ligand, or was on Mo or a compound.", "In all 26 whole reactions that were checked against tabulated enthalpies (of metal halides, carbonyls and RuO₄), all four methods put the way from the gaseous precursor to the film too far uphill, by a mean 1.6 to 1.9 eV a molecule (47% to 57% of the mean size). Their spread doesn't show this error, and how it's shared among the steps is unknown.", "That check is of clean faces. Among spectators only two values were checked, water's binding among O on Ru and CO's barrier to burning among O on Rh (with 0.44 of a layer, against the measured 0.5), and the mean absolute error was 0.18 eV (20% of the mean size) in rev-vdW-DF2, 0.33 (37%) in r²SCAN+rVV10, 0.18 (21%) in optB88-vdW and 0.27 (30%) in RPBE. These are too few for a pass.", "A lower arrangement may exist. A fragment that is no step's reactant has seldom had such a start.", "Of 161 random states and tops on covered faces, a search twice as long from another seed found one lower by over 0.1 eV for 29 (18%), by 1.12 eV at most, and only a higher one for 25. It found one for 1 of the 2 that had none.", "In 14 random cases with no spin in the narrower cells, VASP's r²SCAN+rVV10 gave the saddles' heights over their two ends within 0.008 eV of this program's on average (1.0% of their mean size), and 0.04 eV at worst."], "search": "The learned potential PET-MAD relaxed 56 starts, and then 32 changes to the lowest. The starts brought the free molecule down onto the layer or into a hole in it, or took its poses from the clean face, so a lower form may lie behind a barrier. Another learned potential relaxed the lowest again. DFT relaxed 6 of the proposed structures.", "reaction": "Ru(EtCp)2(g) → Ru(EtCp)2*", "its_energy_eV": {"covered": {"rev-vdW-DF2": -0.86, "r²SCAN+rVV10": -0.73, "optB88-vdW": -1.15, "RPBE": 0.93, "range": "2.08 eV, 227% of their mean size (0.42 eV without RPBE)", "signs": "differ, but only by RPBE's"}, "clean": {"rev-vdW-DF2": -0.75, "r²SCAN+rVV10": -0.79, "optB88-vdW": -0.88, "RPBE": 0.29}}, "rise_from_the_clean_face_eV": {"rev-vdW-DF2": -0.12, "r²SCAN+rVV10": 0.06, "optB88-vdW": -0.27, "RPBE": 0.64, "range": "0.91 eV, 334% of their mean size (0.33 eV without RPBE)", "signs": "differ"}, "in_rev-vdW-DF2": {"bonded": "no bond to the slab", "bonded_on_the_clean_face": "no bond to the slab", "bonds_to_the_slab_Å": "none, and the nearest contact is 2.65 Å", "own_bonds_Å": {"C2–C6": 1.53, "Ru1–C9": 2.2, "C6–C9": 1.5, "Ru1–C10": 2.18, "C9–C10": 1.44, "Ru1–C12": 2.18, "C10–C12": 1.44, "Ru1–C14": 2.18, "C12–C14": 1.44, "Ru1–C16": 2.2, "C9–C16": 1.44, "C14–C16": 1.43, "C18–C22": 1.53, "Ru1–C25": 2.2, "C22–C25": 1.5, "Ru1–C26": 2.18, "C25–C26": 1.44, "Ru1–C28": 2.19, "C26–C28": 1.43, "Ru1–C30": 2.19, "C28–C30": 1.43, "Ru1–C32": 2.19, "C25–C32": 1.44, "C30–C32": 1.43}, "bader_charge_e": -0.1, "bader_charges_e": {"Ru1": 0.61, "C2": 0.03, "C6": 0.07, "C9": -0.09, "C10": -0.15, "C12": -0.23, "C14": -0.13, "C16": -0.12, "C18": 0.03, "C22": 0.07, "C25": -0.08, "C26": -0.11, "C28": -0.1, "C30": -0.1, "C32": -0.11}, "work_function_eV": {"the_layer_alone": 3.39, "with_it": 3.23}, "wavenumbers_cm-1": "27 30 43 44 47 64 70 84 97 117 130 178 187 222 225 261 271 340 367 368 397 408 423 451 455 554 565 590 599 613 620 767 769 775 789 794 807 812 821 828 841 848 871 881 894 964 967 1002 1007 1022 1029 1036 1042 1043 1047 1060 1060 1184 1190 1205 1214 1243 1251 1295 1302 1334 1344 1349 1354 1357 1366 1369 1383 1414 1426 1437 1442 1444 1451 1452 1458 2851 2906 2934 2942 2948 2955 2998 3004 3014 3025 3108 3117 3119 3121 3127 3137 3141 3146", "to_the_nearest_spectators_Å": ["H5–H(l) 2.11", "H4–H(l) 2.24"], "structure_Å": "Ru1 0.00 0.00 4.69; C2 -2.79 -2.63 3.88; H3 -2.92 -1.91 4.71; H4 -3.29 -3.57 4.15; H5 -3.31 -2.22 3.00; C6 -1.32 -2.86 3.57; H7 -1.24 -3.53 2.69; H8 -0.82 -3.39 4.41; C9 -0.56 -1.60 3.28; C10 -1.10 -0.34 2.85; H11 -2.16 -0.11 2.71; C12 -0.01 0.57 2.59; H13 -0.09 1.62 2.34; C14 1.22 -0.13 2.89; H15 2.22 0.28 2.79; C16 0.87 -1.46 3.30; H17 1.58 -2.24 3.58; C18 -3.59 1.26 5.55; H19 -4.43 1.93 5.31; H20 -3.43 0.60 4.69; H21 -3.90 0.64 6.40; C22 -2.33 2.07 5.87; H23 -2.52 2.70 6.76; H24 -2.12 2.78 5.04; C25 -1.11 1.25 6.12; C26 0.25 1.72 6.02; H27 0.54 2.71 5.67; C28 1.14 0.68 6.44; H29 2.22 0.73 6.47; C30 0.34 -0.45 6.81; H31 0.71 -1.41 7.17; C32 -1.04 -0.10 6.62; H33 -1.89 -0.75 6.82; H(l) -5.23 -1.42 2.60; H(l) -3.78 -5.76 4.01"}, "run_times": ["a search for a fragment's layers with the learned potential PET-MAD (302 atoms): 15,722 s on 16 vCPUs (Intel Xeon).", "anneals by molecular dynamics, and relaxations with a learned potential, and not DFT (158 atoms): 149 s on one shared H100.", "relaxations with a learned potential, and not DFT, 2 runs (158 to 191 atoms): 2 s each on one shared H100.", "rev-vdW-DF2 relaxation of a slab in our DFT code, 11 runs (158 to 191 atoms): 259 to 1,285 s each on 16 vCPUs (AMD EPYC, Intel Xeon).", "rev-vdW-DF2 single point on a slab in our DFT code, with a search for lower electronic states, 3 runs (158 atoms): 78 to 660 s each on 16 vCPUs (AMD EPYC, Intel Xeon).", "a search for a fragment's poses with the learned potential PET-MAD (159 atoms): 1,028 s on 16 vCPUs (AMD EPYC).", "a search for a fragment's poses among spectators with the learned potential PET-MAD (191 atoms): 1,020 s on 16 vCPUs (Intel Xeon).", "r²SCAN+rVV10 single point on a slab in our DFT code, with a search for lower electronic states, 2 runs (158 to 191 atoms): 395 to 593 s each on 16 vCPUs (AMD EPYC, Intel Xeon).", "optB88-vdW single point on a slab in our DFT code, with a search for lower electronic states, 2 runs (158 to 191 atoms): 126 to 404 s each on 16 vCPUs (AMD EPYC, Intel Xeon).", "RPBE single point on a slab in our DFT code, with a search for lower electronic states, 2 runs (158 to 191 atoms): 80 to 199 s each on 16 vCPUs (AMD EPYC, Intel Xeon).", "a run of our DFT code that needed more memory (191 atoms): 310 s on 16 vCPUs (AMD EPYC).", "rev-vdW-DF2 single point on a slab in our DFT code, with a search for lower electronic states (191 atoms): 227 s on 32 vCPUs (AMD EPYC).", "rev-vdW-DF2 force constants of an adsorbate by finite differences in our DFT code, 6 runs (191 atoms): 1,483 to 3,502 s each on 16 vCPUs (AMD EPYC, Intel Xeon)."]}